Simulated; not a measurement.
{"formula": "KCu(HSeO3)2Cl", "space_group": "P2/c", "property": "magnetic ground state among collinear orders", "method": {"name": "r²SCAN+U (U = 3 eV on Cu)", "program": "dft", "known_error": "It can choose the wrong order, or give one to a crystal that really has none, and on three antiferromagnets of divalent Cu in our tests, r²SCAN with a U made the strongest coupling 1.3 to 1.9 times the measured one. Its competing phases and elements may have used any of our builds. Put on one zero, their energies agreed within 0.13 meV per atom in nine of ten, but about one magnetic run in fifty ended in another state."}, "notes": ["The moments are spins alone, and a site's is that within a sphere whose radius is about 0.4 of its atom's shortest bond.", "A label such as O2 counts that element's sites, in the structure's order.", "In our tests on ten oxides and oxychlorides of divalent Cu, the gap in r²SCAN with a U missed measured ones by 0.4 eV on average, and was from 1.0 too narrow to 0.4 too wide."], "caution": "Some of these results are doubtful; see the notes after them.", "values": {"magnetic_order": "antiferromagnetic", "kind_of_order_is_decided_in_this_method": true, "net_moment_μB_per_formula_unit": 0.0, "site_moments_μB": {"Cu": [0.72, -0.72], "O2": [0.04, -0.04], "O3": [0.06, -0.06]}, "list_of_orders": [{"order": "spins opposed in all of the Cu–Cu pairs at 5.26 Å, none at 5.87 Å and all at 6.25 Å", "energy_meV_per_magnetic_atom": -3.3}, {"order": "spins opposed in all of the Cu–Cu pairs at 5.26 Å, all at 5.87 Å and all at 6.25 Å", "energy_meV_per_magnetic_atom": -3.3}, {"order": "the ground state's order (spins opposed in all of the Cu–Cu pairs at 5.26 Å, none at 5.87 Å and none at 6.25 Å)", "energy_meV_per_magnetic_atom": -3.2}, {"order": "spins opposed in all of the Cu–Cu pairs at 5.26 Å, all at 5.87 Å and none at 6.25 Å", "energy_meV_per_magnetic_atom": -3.1}, {"order": "parallel spins", "energy_meV_per_magnetic_atom": 0}]}, "structure": {"cell": {"a": 6.254, "b": 5.872, "c": 10.516, "beta": 100.81}, "sites": [["K", "2e", 0, 0.163, 0.25], ["Cu", "2f", 0.5, 0.5058, 0.25], ["H", "4g", 0.0716, 0.3372, 0.594], ["Se", "4g", 0.297, 0.3024, 0.9812], ["Cl", "2f", 0.5, 0.9435, 0.25], ["O", "4g", 0.0332, 0.2062, 0.9157], ["O", "4g", 0.2374, 0.4436, 0.1125], ["O", "4g", 0.3173, 0.4727, 0.382]], "relaxed_in": "r²SCAN+U (U = 3 eV on Cu)", "starting_structure": "a calculated one from the Open Quantum Materials Database"}, "ground_state": {"method": "r²SCAN+U", "program": "dft", "energy_above_hull_meV_per_atom": 0}, "notes_on_the_results": {"notes": ["By their coarse meshes of k-points, the list's energies can be several meV off.", "Spins are opposed in all of the Cu–Cu pairs at 5.26 Å and in none at 5.87 Å. The spins form alternating (001) layers, 5.2 Å apart.", "This is the lowest state found from 13 collinear starts. The list's distances and energies, per Cu, are from rougher runs with fewer k-points, on the structure relaxed from parallel spins. With the full k-points, and relaxed only where that promised a gain, this state lies 3.2 meV per Cu below parallel spins. Relaxing this order promised next to no gain, so its structure is the one to which the parallel start relaxed. The order that is lowest in the list has no final run to set against this one, so the pattern of the opposed spins is in doubt. The list leaves out further states, from −1.7 up.", "The electrons with a U may settle in several states, and this is the lowest that a search found in this cell."]}}